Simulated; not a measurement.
{"formula": "NaYb(CO3)2", "space_group": "Pmc2_1", "property": "effective masses", "method": {"name": "r²SCAN without spin–orbit coupling or phonons, as the bare bands' conductivity masses, averaged over each edge's carriers at 300 K", "program": "The DFT code and BoltzTraP2 26.3.1"}, "notes": ["A carrier's mass is the harmonic mean over directions.", "The distance to the next band is the least at one k-point, among the states within 0.1 eV of the edge.", "Spin–orbit coupling on its heavy atoms can change the masses markedly.", "The moments are held in their order, which a real crystal may have lost at 300 K. Another order, even of nearly the same energy, can halve or double a heavy mass.", "Values are capped at 50 mₑ. A heavier mass is only rough, and the interpolation's noise can make it far too light.", "The remaining notes are on the crystal's structure and ground state.", "r²SCAN binds trivalent Yb too weakly, by about 0.6 eV for each Yb atom beyond its usual error, and divalent YbCl₂ by 0.4, in our tests against measurement. It also puts Yb's filled 4f levels too high, which narrows the gap of a compound of divalent Yb or closes it.", "Beside the open 4f shell of trivalent Ce, Eu or Yb, the gap in r²SCAN usually opens at the 4f levels, and was 4 to 8 times too narrow in our tests on five oxides.", "r²SCAN can choose the wrong magnetic order, or give one to a crystal that really has none."], "caution": "Some of these results are doubtful; see the notes after them.", "structure": {"cell": {"a": 5.051, "b": 6.285, "c": 6.746}, "sites": [["Na", "2a", 0, 0.0341, 0], ["Yb", "2b", 0.5, 0.3612, 0.3075], ["C", "2a", 0, 0.4771, 0.9771], ["C", "2b", 0.5, 0.0792, 0.7155], ["O", "2a", 0, 0.3422, 0.3932], ["O", "2b", 0.5, 0.2658, 0.6374], ["O", "4c", 0.2251, 0.3862, 0.0115], ["O", "4c", 0.2869, 0.0213, 0.2538]], "relaxed_in": "r²SCAN", "starting_structure": "a guess, made by putting other elements into another crystal's structure, and relaxing or resizing it with learned potentials"}, "values": {"electron_mass_mₑ": 37, "electron_masses_by_direction_mₑ": {"along c": 19, "along a": "over 50", "along b": "over 50"}, "electron_density_of_states_mass_mₑ": 15, "effective_density_of_conduction_states_at_300_K_per_cm3": 1.5e+21, "distance_to_the_next_conduction_band_of_its_spin_eV": 0.0, "hole_mass_mₑ": 3.9, "hole_masses_by_direction_mₑ": {"along a": 1.6, "along b": 8.7, "along c": 17}, "hole_density_of_states_mass_mₑ": 6.9, "effective_density_of_valence_states_at_300_K_per_cm3": 4.6e+20, "distance_to_the_next_valence_band_of_its_spin_eV": 0.0}, "ground_state": {"method": "r²SCAN", "program": "dft", "energy_above_hull_meV_per_atom": 31, "magnetic_order": "antiferromagnetic"}, "notes_on_the_results": {"notes": ["Electrons: 18.9 mₑ along c, 53 along a and 120 along b, with a harmonic mean of 37.5. Their density-of-states mass, with all bands and valleys, is 15.3 mₑ. At the edge's own wavevector, the next band of its spin lies 0.11 eV higher. Among the states within 0.1 eV of the edge, that vertical distance falls to zero.", "The gap of these bands, 0.43 eV, is well under HSE06's, 3.25, so their edges may be other states than the real ones, or have other shapes.", "The magnetic cell is twice as large as the crystal's primitive cell. That folds the bands, so the next band can be the same one, brought from another wavevector.", "The remaining notes are on the crystal's structure and ground state.", "The crystal lies 31 meV per atom above another structure of this formula, one from our own calculations in space group R-3.", "The ground state's band edges weren't searched for again with spin–orbit coupling, so its gap with that may be too wide."], "on_the_method": {"known_error": "We have no test on magnets or on bands as narrow as its electrons' and holes', whose masses depend strongly on the functional, and whose real carriers often hop as small polarons."}}, "run_times": {"this_property": ["r²SCAN single point with band energies, 8 runs (40 atoms, 90 k-points, spin-polarised): from 48 s (bands at 1 k-point) to 6.2 min (bands at 187 k-points) on 16 vCPUs, summing to 35 min.", "BoltzTraP2, band interpolation and Boltzmann transport (40 atoms, 16 bands, 429 irreducible k-points): 5 s on 4 vCPUs (AMD EPYC).", "Together these used 9.4 vCPU-hours."]}}